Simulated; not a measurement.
{"formula": "Y3BiO6", "space_group": "R-3", "property": "infrared spectrum", "method": {"name": "r²SCAN, from the harmonic vibrations at Γ and the Born charges", "program": "dft", "known_error": "In our tests of r²SCAN on 200 measured infrared and Raman lines of 41 crystals, half of the frequencies were within 1.6% and nine in ten within 7%, soft ones worst, but no intensity was compared with a measurement."}, "notes": ["By symmetry, the optical modes are 9Ag + 9Eg, seen in Raman spectra alone; and 10Au + 10Eu, seen in infrared spectra alone.", "Only a few kinds of bond are examined in naming a mode's motion, so it may also stretch others.", "The lines are at their harmonic, transverse frequencies. Stability away from Γ wasn't calculated. Intensities are areas, averaged over directions and for a mole of the formula as it's written. A relative one has the largest as 100, and is null where symmetry forbids the line. Brackets give the direction of the field that is absorbed. Only the main shares of the kinetic energy are given.", "The values leave out spin–orbit coupling.", "The remaining notes are on the crystal's structure and ground state.", "With spin–orbit coupling a gap in r²SCAN is usually too narrow, so it needn't be nearer the real one than the gap without."], "structure": {"cell": {"a": 9.685, "c": 11.482}, "sites": [["Y", "18f", 0.0384, 0.2647, 0.2102], ["Bi", "3a", 0, 0, 0], ["Bi", "3b", 0, 0, 0.5], ["O", "18f", 0.023, 0.2253, 0.4017], ["O", "18f", 0.028, 0.1892, 0.8623]], "relaxed_in": "r²SCAN", "starting_structure": "a calculated one from the Alexandria database"}, "values": {"infrared_active_lines": 20, "strongest_line_cm-1": 247, "its_intensity_km_per_mol": 2730, "total_intensity_km_per_mol": 9498, "highest_polar_longitudinal_frequency_cm-1": 595, "lines": [{"frequency_cm-1": 39, "symmetry": "Eu (⊥ c)", "relative_intensity": 4, "raman_active": false, "kinetic_energy": "O 42%, Bi 33%, Y 25%"}, {"frequency_cm-1": 69, "symmetry": "Au (∥ c)", "relative_intensity": 0, "raman_active": false, "kinetic_energy": "Bi 71%, Y 16%"}, {"frequency_cm-1": 94, "symmetry": "Eu (⊥ c)", "relative_intensity": 2, "raman_active": false, "kinetic_energy": "Bi 60%, Y 27%"}, {"frequency_cm-1": 119, "symmetry": "Au (∥ c)", "relative_intensity": 0, "raman_active": false, "kinetic_energy": "Y 61%, Bi 20%, O 19%"}, {"frequency_cm-1": 133, "symmetry": "Au (∥ c)", "relative_intensity": 5, "raman_active": false, "kinetic_energy": "Bi 38%, O 32%, Y 30%"}, {"frequency_cm-1": 136, "symmetry": "Eu (⊥ c)", "relative_intensity": 15, "raman_active": false, "kinetic_energy": "O 45%, Y 31%, Bi 24%", "motion": "stretches Bi–O"}, {"frequency_cm-1": 148, "symmetry": "Ag", "relative_intensity": null, "raman_active": true, "kinetic_energy": "Y 95%"}, {"frequency_cm-1": 160, "symmetry": "Au (∥ c)", "relative_intensity": 3, "raman_active": false, "kinetic_energy": "Y 42%, O 36%, Bi 22%"}, {"frequency_cm-1": 161, "symmetry": "Eg", "relative_intensity": null, "raman_active": true, "kinetic_energy": "Y 95%"}, {"frequency_cm-1": 175, "symmetry": "Eu (⊥ c)", "relative_intensity": 1, "raman_active": false, "kinetic_energy": "Y 56%, Bi 28%, O 15%"}, {"frequency_cm-1": 177, "symmetry": "Ag", "relative_intensity": null, "raman_active": true, "kinetic_energy": "Y 99%"}, {"frequency_cm-1": 190, "symmetry": "Eg", "relative_intensity": null, "raman_active": true, "kinetic_energy": "Y 87%"}, {"frequency_cm-1": 221, "symmetry": "Eu (⊥ c)", "relative_intensity": 1, "raman_active": false, "kinetic_energy": "Y 63%, O 25%"}, {"frequency_cm-1": 229, "symmetry": "Ag", "relative_intensity": null, "raman_active": true, "kinetic_energy": "Y 92%"}, {"frequency_cm-1": 246, "symmetry": "Eg", "relative_intensity": null, "raman_active": true, "kinetic_energy": "Y 84%, O 16%"}, {"frequency_cm-1": 247, "symmetry": "Eu (⊥ c)", "relative_intensity": 100, "raman_active": false, "kinetic_energy": "O 78%, Y 20%", "motion": "stretches Y–O"}, {"frequency_cm-1": 255, "symmetry": "Au (∥ c)", "relative_intensity": 7, "raman_active": false, "kinetic_energy": "Y 61%, O 32%"}, {"frequency_cm-1": 273, "symmetry": "Eg", "relative_intensity": null, "raman_active": true, "kinetic_energy": "O 82%, Y 18%"}, {"frequency_cm-1": 277, "symmetry": "Ag", "relative_intensity": null, "raman_active": true, "kinetic_energy": "O 97%"}, {"frequency_cm-1": 290, "symmetry": "Au (∥ c)", "relative_intensity": 16, "raman_active": false, "kinetic_energy": "O 77%, Y 20%"}, {"frequency_cm-1": 295, "symmetry": "Au (∥ c)", "relative_intensity": 12, "raman_active": false, "kinetic_energy": "O 94%", "motion": "stretches Y–O"}, {"frequency_cm-1": 322, "symmetry": "Eg", "relative_intensity": null, "raman_active": true, "kinetic_energy": "O 90%", "motion": "stretches Y–O"}, {"frequency_cm-1": 325, "symmetry": "Eu (⊥ c)", "relative_intensity": 37, "raman_active": false, "kinetic_energy": "O 86%"}, {"frequency_cm-1": 337, "symmetry": "Ag", "relative_intensity": null, "raman_active": true, "kinetic_energy": "O 97%", "motion": "stretches Y–O"}, {"frequency_cm-1": 340, "symmetry": "Eg", "relative_intensity": null, "raman_active": true, "kinetic_energy": "O 98%"}, {"frequency_cm-1": 349, "symmetry": "Eu (⊥ c)", "relative_intensity": 68, "raman_active": false, "kinetic_energy": "O 91%", "motion": "stretches Y–O"}, {"frequency_cm-1": 350, "symmetry": "Au (∥ c)", "relative_intensity": 55, "raman_active": false, "kinetic_energy": "O 88%", "motion": "stretches Y–O"}, {"frequency_cm-1": 357, "symmetry": "Ag", "relative_intensity": null, "raman_active": true, "kinetic_energy": "O 95%", "motion": "stretches Y–O"}, {"frequency_cm-1": 379, "symmetry": "Eu (⊥ c)", "relative_intensity": 0, "raman_active": false, "kinetic_energy": "O 91%", "motion": "stretches Y–O"}, {"frequency_cm-1": 410, "symmetry": "Ag", "relative_intensity": null, "raman_active": true, "kinetic_energy": "O 99%", "motion": "stretches Y–O"}, {"frequency_cm-1": 425, "symmetry": "Au (∥ c)", "relative_intensity": 8, "raman_active": false, "kinetic_energy": "O 96%", "motion": "stretches Y–O"}, {"frequency_cm-1": 437, "symmetry": "Eg", "relative_intensity": null, "raman_active": true, "kinetic_energy": "O 98%", "motion": "stretches Y–O"}, {"frequency_cm-1": 469, "symmetry": "Eg", "relative_intensity": null, "raman_active": true, "kinetic_energy": "O 99%", "motion": "stretches Y–O and Bi–O"}, {"frequency_cm-1": 470, "symmetry": "Au (∥ c)", "relative_intensity": 6, "raman_active": false, "kinetic_energy": "O 97%", "motion": "stretches Y–O"}, {"frequency_cm-1": 532, "symmetry": "Ag", "relative_intensity": null, "raman_active": true, "kinetic_energy": "O 98%", "motion": "stretches Bi–O and Y–O"}, {"frequency_cm-1": 536, "symmetry": "Eu (⊥ c)", "relative_intensity": 6, "raman_active": false, "kinetic_energy": "O 97%", "motion": "stretches Y–O"}, {"frequency_cm-1": 552, "symmetry": "Eg", "relative_intensity": null, "raman_active": true, "kinetic_energy": "O 99%", "motion": "stretches Y–O"}, {"frequency_cm-1": 576, "symmetry": "Ag", "relative_intensity": null, "raman_active": true, "kinetic_energy": "O 99%", "motion": "stretches Bi–O and Y–O"}]}, "ground_state": {"method": "r²SCAN", "program": "dft", "energy_above_hull_meV_per_atom": 90, "magnetic_order": "none"}, "notes_on_the_results": {"notes": ["The Born charges, as means over directions and each element's atoms, are 3.71 for Y, 4.38 for Bi and −2.58 for O. A line's dipole needn't follow from the mean Born charges, since their principal values run from 3.13 to 5.91 for Bi and from −3.53 to −1.74 for O.", "The remaining notes are on the crystal's structure and ground state.", "Without spin–orbit coupling, a wide gap in r²SCAN of an oxide of Bi is typically within about 10% of the measured edge of absorption."]}, "run_times": {"this_property": ["r²SCAN DFPT Γ-point phonons, permittivity and Born charges with their ground state (20 atoms, 32 k-points, further k-points of its own for the field's response): 47 s on 16 vCPUs (AMD EPYC).", "r²SCAN DFPT Γ-point phonons with their ground state (20 atoms, 128 k-points): 89 s on 16 vCPUs (AMD EPYC).", "Together these used 36 vCPU-minutes."]}}